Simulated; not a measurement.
{"formula": "YBi2O4Cl", "space_group": "P4/mmm", "property": "Seebeck coefficient against doping and temperature", "of": {"carriers": "electrons"}, "method": {"name": "Boltzmann equation at a constant relaxation time, on r²SCAN's bands with spin–orbit coupling", "program": "The DFT code and BoltzTraP2 26.3.1", "known_error": "In our only tests with gaps over 1 eV in r²SCAN, on three oxides and TiCoSb, whose gaps reach 2.2 eV, it fell short of all 14 measured coefficients, typically by a third. Our checks add no k-points between the lines that a note describes, so a value can occasionally be off by several times what they show, above all where many bands cross near an edge, as in a supercell."}, "notes": ["Each mass is that of one parabolic band with as many electrons and the same conductivity or Seebeck coefficient.", "The values without an axis are for grains of all orientations side by side.", "While one sign of carrier conducts, the coefficient depends on how the relaxation time changes with energy, and not on its length. The second set of values has scattering in proportion to the density of states, which in doped crystals missed measurements by more, nearly always falling short, and sometimes had the wrong sign.", "The highest power factor is sought among the dopings of 10¹⁷ to 10²¹ per cm³ that give the coefficient the carriers' own sign, and leave the Fermi level within 0.5 eV of the gap.", "Doping only moves the Fermi level in the static crystal's bands, which is crude at 10²¹ per cm³. Phonon drag and polarons are left out, and whether the crystal can be so doped or so heated isn't calculated.", "The remaining notes are on the crystal's structure and ground state.", "The gap in r²SCAN is typically 20 to 30% too narrow, by our tests.", "With spin–orbit coupling a gap in r²SCAN is usually too narrow, so it needn't be nearer the real one than the gap without."], "caution": "Some of these results are doubtful; see the notes after them.", "values": {"net_doping_per_cm3": [1e+18, 1e+19, 1e+20, 1e+21], "seebeck_coefficient_microvolt_per_K": {"300 K": [-350, -166, -48, null], "600 K": [-442, -249, -92, null], "900 K": [-497, -302, -129, null]}, "seebeck_coefficient_with_scattering_by_density_of_states_microvolt_per_K": {"300 K": [-304, -126, -25, null], "600 K": [-390, -199, -52, null], "900 K": [-441, -246, -79, null]}, "seebeck_coefficient_by_axis_microvolt_per_K": {"a": {"300 K": [-351, -167, -49, null], "600 K": [-443, -250, -94, null], "900 K": [-500, -304, -133, null]}, "c": {"300 K": [-349, -164, -44, null], "600 K": [-437, -244, -83, null], "900 K": [-487, -291, -112, null]}}, "conductivity_over_relaxation_time_1e18_per_ohm_m_s": {"300 K": [0.086, 0.85, 7.5, null], "600 K": [0.082, 0.81, 7.3, null], "900 K": [0.077, 0.77, 7.0, null]}, "conductivity_over_relaxation_time_by_axis_1e18_per_ohm_m_s": {"a": {"300 K": [0.1, 0.99, 9.0, null], "600 K": [0.096, 0.95, 8.8, null], "900 K": [0.092, 0.91, 8.5, null]}, "c": {"300 K": [0.057, 0.56, 4.7, null], "600 K": [0.053, 0.52, 4.5, null], "900 K": [0.049, 0.48, 4.1, null]}}, "undoped_seebeck_coefficient_microvolt_per_K": {"900 K": -582}, "undoped_seebeck_coefficient_with_scattering_by_density_of_states_microvolt_per_K": {"900 K": -932}, "undoped_seebeck_coefficient_by_axis_microvolt_per_K": {"a": {"900 K": -612}, "c": {"900 K": -478}}, "undoped_conductivity_over_relaxation_time_1e18_per_ohm_m_s": {"900 K": 0.00023}, "undoped_conductivity_over_relaxation_time_by_axis_1e18_per_ohm_m_s": {"a": {"900 K": 0.00027}, "c": {"900 K": 0.00015}}, "undoped_carriers_of_each_sign_per_cm3": {"900 K": 2400000000000000.0}, "fermi_level_above_the_conduction_band_bottom_eV": {"300 K": [-0.04, 0.04, 0.22, null], "600 K": [-0.14, -0.01, 0.21, null], "900 K": [-0.26, -0.07, 0.19, null]}, "conductivity_mass_in_electron_masses": {"300 K": [0.33, 0.33, 0.37, null], "600 K": [0.34, 0.35, 0.38, null], "900 K": [0.36, 0.37, 0.4, null]}, "seebeck_mass_in_electron_masses": {"300 K": [0.33, 0.33, 0.35, null], "600 K": [0.33, 0.34, 0.35, null], "900 K": [0.34, 0.34, 0.36, null]}, "highest_power_factor_over_relaxation_time_1e10_W_per_m_K2_s": {"300 K": 2.4, "600 K": 6.6, "900 K": 12}, "doping_at_that_power_factor_per_cm3": {"300 K": 2e+19, "600 K": 5e+19, "900 K": 9e+19}, "seebeck_coefficient_at_that_power_factor_microvolt_per_K": {"300 K": -135, "600 K": -133, "900 K": -138}, "gap_of_these_bands_eV": 1.68}, "structure": {"cell": {"a": 3.86, "c": 8.981}, "sites": [["Y", "1a", 0, 0, 0], ["Bi", "2h", 0.5, 0.5, 0.2773], ["O", "4i", 0, 0.5, 0.1538], ["Cl", "1b", 0, 0, 0.5]], "relaxed_in": "r²SCAN", "starting_structure": "a measured one from the Crystallography Open Database"}, "ground_state": {"method": "r²SCAN", "program": "dft", "energy_above_hull_meV_per_atom": 0, "magnetic_order": "none"}, "notes_on_the_results": {"notes": ["The bands have a gap of 1.68 eV, against a gap of 1.87 eV without spin–orbit coupling.", "Within 0.3 eV of their bottom, the conduction bands have minima at Γ (one valley).", "The sums count the calculated bands' states within 1.2 eV of the band edges, with BoltzTraP2's limit on the Fermi function's argument (fd._FD_XMAX) set to 60. For the second set, our script finds the mean squared velocity at each energy in bins of 0.005 meV, on up to eight randomly shifted k-meshes.", "BoltzTraP2 interpolated the bands from 460 k-points that symmetry leaves distinct, and misses further points near the edges by about 1 meV. The crystal's lattice planes lie up to 9.0 Å apart, so each k-point near a band edge was put on a line of 12 across the zone, at right angles to those planes. As a check, the sums were repeated with lines of half as many, and with a Fourier series that is smoother from one line to the next, each time with other random shifts. That changes the given tables of Seebeck coefficients and conductivities by 1% or less, with a coefficient's size taken as at least 86 μV/K and at most 500.", "The undoped values hang on the gap, and the coefficient above all on the assumption that electrons and holes have the same relaxation time. At 900 K they hold only for a perfect crystal, since a real one's defects can outnumber so few carriers. At 300 and 600 K so few carriers cross the gap that they aren't given.", "A null Seebeck coefficient at one doping is where the Fermi level would lie over 0.5 eV beyond the gap, which wasn't calculated."]}, "run_times": {"this_property": ["r²SCAN+SOC single point with band energies, 3 runs (8 atoms, 72 k-points): from 8 s (bands at 40 k-points) to 21 s (bands at 141 k-points) on 16 vCPUs (AMD EPYC), summing to 38 s.", "r²SCAN+SOC single point with band energies, 2 runs (8 atoms, 72 k-points): 1.9 min (bands at 136 k-points) and 1.9 min (bands at 135 k-points) on 4 vCPUs (Intel Xeon).", "BoltzTraP2, band interpolation and Boltzmann transport, 3 runs (8 atoms, 5 bands): from 9 s (460 irreducible k-points) to 12 s (302 irreducible k-points) on 4 vCPUs (Intel Xeon), summing to 32 s.", "BoltzTraP2, band interpolation and search for valleys (8 atoms, 5 bands, 195 irreducible k-points): 3 s on 4 vCPUs (AMD EPYC).", "Together these used 28 vCPU-minutes."]}}